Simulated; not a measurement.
{"formula": "Zr2ON2", "space_group": "P1", "property": "refractive index and optical absorption", "method": {"name": "r²SCAN by independent particles, moved to HSE06's gap, without excitons, local fields, phonons or spin–orbit coupling", "program": "dft", "known_error": "In our tests on 54 crystals with direct gaps over 1.2 eV, it missed the refractive index measured below the gap by 3% on average, while Abbe numbers were about a quarter too high, and absorption near the edge was often only half the measured."}, "notes": ["The onsets share the error of HSE06's gap. In our tests on 150 semiconductors to which it gave 1 to 4 eV, HSE06 missed the measured gap by 0.3 eV on average, and was up to about 1 eV too narrow in ionic ones.", "The remaining notes are on the crystal's structure and ground state.", "The gap in r²SCAN is typically 20 to 30% too narrow, by our tests."], "values": {"refractive_index_at_long_wavelengths": 2.57, "electronic_permittivity": 6.59, "refractive_index_at_589_nm": 2.7, "refractive_index_at_589_nm_by_polarisation": {"at 52° from a": 2.67, "at 36° from b": 2.69, "at 39° from c": 2.72}, "birefringence_at_long_wavelengths": 0.039, "birefringence_at_589_nm": 0.048, "abbe_number": 16, "onset_of_direct_absorption_at_1_per_μm_eV": 3.35, "onset_above_band_gap_eV": 0.59, "onset_of_direct_absorption_at_10_per_μm_eV": 3.87, "direct_absorption_at_589_nm_per_μm": 0, "efficiency_of_an_ideal_solar_cell_0.5_μm_thick_by_direct_absorption_percent": 2.3}, "structure": {"cell": {"a": 8.761, "b": 8.791, "c": 8.792, "alpha": 109.59, "beta": 109.48, "gamma": 109.22}, "sites": [["Zr", "1a", 0, 0, 0], ["Zr", "1a", 0.0064, 0.5044, 0.5027], ["Zr", "1a", 0.0368, 0.2854, 0.8138], ["Zr", "1a", 0.2151, 0.2425, 0.535], ["Zr", "1a", 0.2419, 0.0328, 0.7836], ["Zr", "1a", 0.2593, 0.5441, 0.2823], ["Zr", "1a", 0.2909, 0.8202, 0.0354], ["Zr", "1a", 0.4684, 0.7853, 0.7483], ["Zr", "1a", 0.4953, 0.5599, 0.0691], ["Zr", "1a", 0.5051, 0.0651, 0.5665], ["Zr", "1a", 0.5304, 0.2753, 0.3072], ["Zr", "1a", 0.7154, 0.7514, 0.5435], ["Zr", "1a", 0.7502, 0.5302, 0.7932], ["Zr", "1a", 0.7606, 0.0516, 0.2936], ["Zr", "1a", 0.7913, 0.3319, 0.0431], ["Zr", "1a", 0.9702, 0.7902, 0.256], ["O", "1a", 0.0163, 0.2624, 0.0598], ["O", "1a", 0.0237, 0.7594, 0.0213], ["O", "1a", 0.2686, 0.4997, 0.5251], ["O", "1a", 0.4834, 0.3163, 0.5491], ["O", "1a", 0.5272, 0.7966, 0.0163], ["O", "1a", 0.5295, 0.0645, 0.8353], ["O", "1a", 0.7661, 0.8088, 0.3312], ["O", "1a", 0.7989, 0.5439, 0.5606], ["N", "1a", 0.027, 0.5778, 0.2982], ["N", "1a", 0.2115, 0.7601, 0.7532], ["N", "1a", 0.2248, 0.9924, 0.5147], ["N", "1a", 0.239, 0.5702, 0.0483], ["N", "1a", 0.28, 0.0764, 0.0576], ["N", "1a", 0.3011, 0.307, 0.821], ["N", "1a", 0.4841, 0.4934, 0.276], ["N", "1a", 0.4897, 0.8053, 0.5173], ["N", "1a", 0.5153, 0.0235, 0.3209], ["N", "1a", 0.7125, 0.5295, 0.0155], ["N", "1a", 0.7174, 0.7687, 0.7971], ["N", "1a", 0.7352, 0.2592, 0.2359], ["N", "1a", 0.7827, 0.2953, 0.7754], ["N", "1a", 0.9771, 0.0006, 0.7359], ["N", "1a", 0.9836, 0.2763, 0.5563], ["N", "1a", 0.9903, 0.0437, 0.25]], "relaxed_in": "r²SCAN", "starting_structure": "a calculated one from the Materials Project"}, "ground_state": {"method": "r²SCAN", "program": "dft", "energy_above_hull_meV_per_atom": 0, "magnetic_order": "none"}, "notes_on_the_results": {"notes": ["Every transition is moved up by 0.72 eV, which makes the least direct gap 2.92 eV, as in HSE06. The band gap in HSE06 is 2.76 eV, and without phonons nothing is absorbed between the two.", "The transition across r²SCAN's least direct gap, at Γ, is weak: its Kane energy 2|p|²/m is 0.03 eV, as a mean over polarisations. The first transition at that point whose mean Kane energy is 1 eV or more lies 1.24 eV higher.", "Direct absorption that is under 1 per μm, but can still matter in a thick piece, begins at the least direct gap of 2.92 eV.", "Some polarisation reaches 1 per μm at 3.25 eV, and at 3.47 eV all of them do, a spread of 0.22 eV. The first polarisation lies at 44° from b and the last at 37° from c, 75° apart.", "Up to 10 eV, the mean ε₂, smoothed by 0.1 eV, has a peak of 8.1 at 6.6 eV.", "Sunlight (AM1.5G) offers 3.4 mA/cm² above the band gap of 2.76 eV, of which a film 500 nm thick on a mirror, with no reflection at its front, absorbs 1.0 by direct transitions. With only the radiative loss of a perfect absorber with that gap, a film's efficiency would be 2.3%."]}, "run_times": {"this_property": ["HSE06 single point with band energies (40 atoms, 3×3×3 k-mesh, bands at 7 k-points): 62 s on 32 vCPUs (AMD EPYC).", "r²SCAN single point with independent-particle optics (40 atoms, 48 k-points, 354 bands, k·p interpolation between the k-points): 2.2 min on 16 vCPUs (AMD EPYC).", "r²SCAN single point with independent-particle optics (40 atoms, 48 k-points, 1 k-point for the optics, 136 empty bands): 69 s on 16 vCPUs (AMD EPYC).", "Together these used 87 vCPU-minutes."]}}